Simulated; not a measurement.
{"formula": "CaPdAl4", "space_group": "Cmcm", "property": "relaxed structure and formation energy", "method": {"name": "r²SCAN", "program": "dft", "known_error": "On alloys and other crystals with few anions or none in our tests, it missed measured formation enthalpies by 0.05 eV per atom and volumes by 1.5% on average. Its competing phases and elements may have used any of our builds. Put on one zero, their energies agreed within 0.13 meV per atom in nine of ten, but about one magnetic run in fifty ended in another state."}, "notes": ["A learned potential took the relaxation's first steps, and DFT finished it. No distortion of lower symmetry was looked for, except any that an order of spins or orbitals brings, so the crystal may be unstable against one.", "The hull is built from a list of measured and predicted phases of these elements, in the same method. Most of those were relaxed by a learned potential and then loosely by DFT, which in a few left the potential's cell as it was.", "In our tests the cohesive energies of 22 transition metals missed by 0.4 eV per atom on average, and a compound carries its elements' errors in proportion.", "The states at the Fermi level are averaged over about 0.1 eV.", "A label such as Al1 counts that element's sites, in the structure's order.", "The formation energy is relative to fcc Ca, fcc Pd (ferromagnetic in r²SCAN, unlike the real metal; the moments lower that metal by about 10 meV per Pd atom) and fcc Al.", "Our list of phases has no other structure of this formula, so none was compared."], "structure": {"cell": {"a": 4.181, "b": 15.718, "c": 6.814}, "sites": [["Ca", "4c", 0, 0.3788, 0.25], ["Pd", "4c", 0, 0.7262, 0.25], ["Al", "4a", 0, 0, 0], ["Al", "4c", 0, 0.5711, 0.25], ["Al", "8f", 0, 0.183, 0.0541]], "relaxed_in": "r²SCAN", "before_relaxation": {"source": "a calculated one from the Alexandria database", "space_group": "Cmcm", "cell": {"a": 4.243, "b": 15.789, "c": 6.762}, "sites": [["Ca", "4c", 0, 0.3783, 0.25], ["Pd", "4c", 0, 0.7242, 0.25], ["Al", "4a", 0, 0, 0], ["Al", "4c", 0, 0.5686, 0.25], ["Al", "8f", 0, 0.1815, 0.0518]]}}, "values": {"formation_energy_eV_per_atom": -0.51, "energy_above_hull_meV_per_atom": 64, "cohesive_energy_eV_per_atom": 3.93, "band_gap_eV": 0.0, "states_at_fermi_level_per_eV_per_atom": 0.3, "unenhanced_sommerfeld_coefficient_mJ_per_K2_per_mol_of_atoms": 0.7, "density_g_per_cm3": 3.77, "volume_Å3_per_atom": 18.66, "magnetic_order": "none", "dimensions_of_bonding": 3, "is_polar": false, "nearest_neighbours_Å": {"Pd–Al": 2.44, "Al–Al": 2.67, "Ca–Al": 3.02}, "neighbours": {"Ca": "13 Al at 3.02 to 3.50 Å and 2 Pd at 3.18 Å", "Pd": "7 Al (1 at 2.44, 2 at 2.52 and 4 at 2.57 Å) and 2 Ca at 3.18 Å", "Al1": "6 Al (2 at 2.90 and 4 at 2.92 Å) and 4 Ca at 3.30 Å", "Al2": "1 Pd at 2.44 Å, 8 Al (4 at 2.92 and 4 at 3.04 Å) and 3 Ca (1 at 3.02 and 2 at 3.50 Å) [distorted cuboctahedron]", "Al3": "3 Pd (1 at 2.52 and 2 at 2.57 Å), 6 Al at 2.67 to 3.06 Å and 3 Ca (2 at 3.10 and 1 at 3.35 Å)"}, "lowest_mixture_of_other_formulas": [{"formula": "Ca2Pd3Al9", "space_group": "Cmcm", "share_of_atoms": 0.778, "formation_energy_eV_per_atom": -0.659, "structure_is_by_analogy": true}, {"formula": "CaAl2", "space_group": "Fd-3m", "share_of_atoms": 0.167, "formation_energy_eV_per_atom": -0.363, "structure_is_from": "the Materials Project"}, {"formula": "Al", "share_of_atoms": 0.056}], "energy_above_that_mixture_meV_per_atom": 64}, "notes_on_the_results": {"notes": ["The relaxed crystal is itself among the listed phases, one built by analogy with a form of CaPdIn₄.", "No moments survive from a start with parallel spins."]}, "run_times": {"relaxation_and_ground_state": ["The learned potential PET-MAD, first guess at the structure, which DFT may not use (12 atoms): 9 s on 4 vCPUs (AMD EPYC).", "r²SCAN single point, 4 runs (12 atoms): from 9 s (160 k-points, light settings) to 20 s (384 k-points) on 4 vCPUs (AMD EPYC), summing to 56 s.", "r²SCAN relaxation, 2 runs (12 atoms): 11 s (162 k-points, 5 steps) and 13 s (384 k-points, 4 steps) on 16 vCPUs (AMD EPYC).", "r²SCAN single point with band energies (12 atoms, 240 k-points, bands at 217 k-points): 11 s on 16 vCPUs (AMD EPYC).", "Together these used 14 vCPU-minutes."]}}